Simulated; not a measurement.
{"formula": "CuBr", "space_group": "F-43m", "property": "the optical frequencies, with the atoms that move in each", "method": {"name": "lattice dynamics at Γ, starting from the crystal as relaxed in HSE06", "program": "our DFT code", "run_in": "HSE06", "as_run": ["Our DFT code calculated the vibrations at Γ by perturbation theory in HSE06, for the relaxed crystal."], "in_general": "The harmonic frequencies at the zone centre of the primitive cell are calculated in the ground state's own method and magnetic order, for a metal or an insulator. They leave out the longitudinal shift, anharmonicity and the rest of the zone, so they can't show that a crystal is stable. Against 15 or more crystals' measurements, r²SCAN's and HSE06's highest frequency was typically 2 or 3% off, more if soft. Our DFT code gives the force constants, or VASP the forces on displaced atoms, from which our own scripts take them. The scripts impose the crystal's symmetry and the acoustic sum rule, and find the modes."}, "notes": ["Our DFT code calculated the vibrations at Γ by perturbation theory in HSE06, for the relaxed crystal."], "values": {"lowest_optical_vibration_at_Γ_in_cm⁻¹": 126, "highest_vibration_at_Γ_without_the_longitudinal_shift_in_cm⁻¹": 126}, "structure": {"cell": {"a": 5.731}, "sites": [["Cu", "4a", 0, 0, 0], ["Br", "4c", 0.25, 0.25, 0.25]], "relaxed_in": "HSE06", "starting_structure": "a measured one from the Crystallography Open Database"}, "notes_on_the_results": {"notes": ["Optical vibrations at Γ in cm⁻¹: 126 (×3). Its kinetic energy is 56% Cu and 44% Br. In a polar crystal these are the transverse frequencies.", "Each element's frequency in cm⁻¹, if one of its atoms moved in every primitive cell, all in step, with the other atoms held, as a root mean square over sites and directions: Cu 94 and Br 84. The root mean square of all the frequencies at Γ, with the three acoustic ones as zero, is 89 cm⁻¹."]}, "run_times": {"this_calculation": ["Our DFT code, HSE06 DFPT Γ-point phonons with their ground state (2 atoms, 8×8×8 k-mesh): 49 s on 16 vCPUs (Intel Xeon)."]}}